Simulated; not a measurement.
{"formula": "Mg3Pd4Au", "space_group": "Pmmm", "property": "plasma frequency and Fermi velocity", "method": {"name": "r²SCAN", "program": "The DFT code and BoltzTraP2 26.3.1", "known_error": "In our tests on 28 metals, its plasma frequencies missed the measured ones by 13% in the median and were mostly too high, most of all in the magnets Fe and FeSn, at 1.7 and 2.6 times the measured."}, "notes": ["BoltzTraP2 interpolated the bands from 688 irreducible k-points. The sums over the Fermi surface are at 300 K, without spin–orbit coupling. The plasma frequency is Drude's, unscreened. All electrons are taken to have one mean free path λ, which isn't calculated. Correlations that make electrons heavier are left out."], "values": {"plasma_frequency_eV": 5.31, "rms_fermi_velocity_1e5_m_per_s": 9.03, "resistivity_times_mean_free_path_1e-16_ohm_m2": 16.6, "lowest_plasma_frequency_eV": 4.62, "highest_plasma_frequency_eV": 5.86, "resistivity_times_mean_free_path_along_best_axis_1e-16_ohm_m2": 14.0, "resistivity_times_mean_free_path_along_worst_axis_1e-16_ohm_m2": 21.1}, "structure": {"cell": {"a": 3.601, "b": 4.181, "c": 8.385}, "sites": [["Mg", "1a", 0, 0, 0], ["Mg", "2r", 0, 0.5, 0.2615], ["Pd", "1f", 0.5, 0.5, 0], ["Pd", "1h", 0.5, 0.5, 0.5], ["Pd", "2s", 0.5, 0, 0.2434], ["Au", "1c", 0, 0, 0.5]], "relaxed_in": "r²SCAN", "starting_structure": "a calculated one from the Alexandria database"}, "ground_state": {"method": "r²SCAN", "program": "dft", "energy_above_hull_meV_per_atom": 2, "magnetic_order": "none"}, "notes_on_the_results": {"notes": ["The plasma frequency is 5.86 eV along a, 5.39 along b and 4.62 along c, with a root mean square of 5.31. On their own k-mesh, these sums have 0.21 states per eV and atom at the Fermi level.", "The resistivity times λ is 14.0 × 10⁻¹⁶ Ω m² along a, 16.2 along b and 21.1 along c, with a harmonic mean of 16.6."]}, "run_times": {"this_property": ["r²SCAN single point with band energies (8 atoms, 336 k-points, bands at 115 k-points): 22 s on 4 vCPUs (AMD EPYC).", "r²SCAN single point with band energies, 4 runs (8 atoms, 336 k-points): from 8 s (bands at 293 k-points) to 17 s (bands at 320 k-points) on 16 vCPUs, summing to 51 s.", "BoltzTraP2, band interpolation and Boltzmann transport, 3 runs (8 atoms, 5 bands): from 10 s (688 irreducible k-points) to 11 s (293 irreducible k-points) on 4 vCPUs (Intel Xeon), summing to 32 s.", "Together these used 17 vCPU-minutes."]}}